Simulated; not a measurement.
{"formula": "MoO3", "space_group": "Pnma", "property": "lattice thermal conductivity", "of": {"temperature_K": 600}, "method": {"name": "the phonons' Boltzmann equation with three-phonon, four-phonon and isotope scattering, and wave-like tunnelling between branches, on forces from r²SCAN+rVV10", "program": "The DFT code, phono3py 4.13 and FourPhonon 1.3, with our own scripts for the force constants", "known_error": "In our test of r²SCAN+rVV10 near 300 K on 14 crystals of layers or chains, and none of molecules, it was typically a factor of 1.4 from the measured value, and mostly too high."}, "notes": ["The conductivity is a mean over directions, for the perfect lattice as it is at 0 K, whether or not that survives to this temperature.", "The force constants were fitted to the forces in 86 randomly displaced supercells, with Born charges found by perturbation theory with r²SCAN.", "The strongest bonds set the cubic forces' share, which says little of a loosely held atom.", "The carriers' medians are weighted by the heat that each mode carries, and that of the free path needn't be the product of the other two. These medians follow whichever modes still carry the heat, so more scattering can raise them.", "Branches are counted from the lowest at each wavevector.", "The phonons' mesh has 507 wavevectors, and a listed mode's share of the heat is that of all its equivalent wavevectors together. The modes nearest Γ also stand for the longer waves that the mesh misses, so their shares, and those of the lowest frequencies, depend on the mesh. The four-phonon rates are sampled at random, so the lifetime and share of a mode that is scattered mostly that way can be far off.", "Tunnelling between branches is in the conductivity, and is left out of the shares of the heat and of the medians. Tunnelling isn't calculated again for any figure in grains, with one isotope or without four-phonon scattering.", "The grains' walls are taken to scatter every phonon.", "Wavevectors q are in the reciprocal axes of the conventional cell.", "The remaining notes are on the crystal's structure and ground state.", "A real form can lie above another if it is made at high pressure or temperature. DFT can also misrank two forms, as r²SCAN puts rutile above anatase, and hcp Co above bcc.", "The gap in r²SCAN+rVV10 is typically 20 to 30% too narrow, by our tests."], "caution": "Some of these results are doubtful; see the notes after them.", "values": {"conductivity_W_per_m_K": 4.4, "conductivity_by_axis_W_per_m_K": {"a": null, "b": 6.1, "c": null}, "isotopically_pure_conductivity_W_per_m_K": 4.4, "conductivity_in_100_nm_grains_W_per_m_K": 3.8, "lattice_thermal_diffusivity_mm2_per_s": 1.5, "isochoric_heat_capacity_MJ_per_m3_K": 3.01, "heat_carriers": {"median_free_path_nm": 5.2, "median_speed_km_per_s": 3.3, "median_lifetime_ps": 1.7, "percent_of_heat_capacity_that_carries_half_the_heat": 3.8}, "frequency_below_which_heat_is_carried_cm-1": {"50%": 98, "90%": 829}, "percent_of_heat_by_frequency_cm-1": {"0 to 100": 51, "100 to 200": 17, "200 to 300": 7, "300 to 400": 6, "400 to 500": 1, "500 to 600": 1, "600 to 700": 3, "700 to 800": 2, "800 to 900": 8, "over 900": 3}, "percent_of_heat_by_branch": {"1": 12, "2": 16, "3": 11, "4": 7, "5": 5, "6": 3, "7 to 48": 46}, "modes_that_carry_the_most_heat": [{"branch": 2, "at": "q = (0, 1/13, 0)", "equivalent_wavevectors": 2, "frequency_cm-1": 27, "speed_km_per_s": 3.8, "lifetime_ps": 52, "percent_of_heat": 2.8}, {"branch": 2, "at": "q = (0, 0, 1/13)", "equivalent_wavevectors": 2, "frequency_cm-1": 25, "speed_km_per_s": 3.6, "lifetime_ps": 64, "percent_of_heat": 2.8}, {"branch": 2, "at": "q = (1/3, 0, 1/13)", "equivalent_wavevectors": 4, "frequency_cm-1": 35, "speed_km_per_s": 3.3, "lifetime_ps": 20, "percent_of_heat": 1.6}, {"branch": 5, "at": "q = (1/3, 1/13, 1/13)", "equivalent_wavevectors": 8, "frequency_cm-1": 67, "speed_km_per_s": 5.2, "lifetime_ps": 3.7, "percent_of_heat": 1.3}, {"branch": 3, "at": "q = (1/3, 1/13, 0)", "equivalent_wavevectors": 4, "frequency_cm-1": 35, "speed_km_per_s": 3.3, "lifetime_ps": 16, "percent_of_heat": 1.3}, {"branch": 4, "at": "q = (0, 1/13, 0)", "equivalent_wavevectors": 2, "frequency_cm-1": 51, "speed_km_per_s": 6.9, "lifetime_ps": 6.8, "percent_of_heat": 1.2}, {"branch": 3, "at": "q = (1/3, 0, 0)", "equivalent_wavevectors": 2, "frequency_cm-1": 24, "speed_km_per_s": 2.9, "lifetime_ps": 29, "percent_of_heat": 1.2}, {"branch": 5, "at": "q = (1/3, 1/13, 0)", "equivalent_wavevectors": 4, "frequency_cm-1": 58, "speed_km_per_s": 5.7, "lifetime_ps": 4.9, "percent_of_heat": 1.2}], "heat_capacity_weighted_anharmonic_linewidth_percent_of_frequency": 4.5, "cubic_forces_at_classical_thermal_displacements_percent_of_harmonic": 20, "four_phonon_percent_of_heat_carrying_phonons_scattering": 19, "tunnelling_percent_of_conductivity": 11}, "structure": {"cell": {"a": 13.766, "b": 3.677, "c": 3.907}, "sites": [["Mo", "4c", 0.105, 0.25, 0.0779], ["O", "4c", 0.0889, 0.25, 0.5205], ["O", "4c", 0.2256, 0.25, 0.0345], ["O", "4c", 0.4338, 0.25, 0.4999]], "relaxed_in": "r²SCAN+rVV10", "starting_structure": "a measured one from the Crystallography Open Database"}, "ground_state": {"method": "r²SCAN+rVV10", "program": "dft", "energy_above_hull_meV_per_atom": 24, "magnetic_order": "none"}, "notes_on_the_results": {"notes": ["The lowest value by direction isn't settled, since much of it is tunnelling between modes, which this method overestimates across weakly bound layers or chains. So only the highest counts as a value.", "The conductivity would be 25% higher without four-phonon scattering, and 1% lower in the relaxation-time approximation.", "Our own correction for the longest sound waves, which phono3py's mesh samples poorly, gives 8% of the conductivity.", "At 600 K its phonons are strongly damped. Heat then also shifts their frequencies, which is left out, and can change the value by a third or more.", "A separate calculation of its harmonic spectrum, by frozen waves, found no imaginary mode at its own wavevectors.", "The remaining notes are on the crystal's structure and ground state.", "The crystal lies 24 meV per atom above another structure of this formula, in space group P2_1/c."]}, "run_times": {"this_property": ["Drawing of randomly displaced supercells: 2 s on 4 vCPUs (Intel Xeon).", "r²SCAN+rVV10 single point, 78 runs: from 20 s (64 atoms, 4 k-points) to 75 s (80 atoms, 10 k-points) on 16 vCPUs, summing to 49 min.", "r²SCAN+rVV10 single point, 12 runs (48 atoms): from 51 s (4 k-points) to 1.8 min (6 k-points) on 4 vCPUs, summing to 17 min.", "r²SCAN DFPT permittivity and Born charges with their ground state (16 atoms, 50 k-points, 144-point k-mesh for the field's response in a reduced basis): 2.3 min on 16 vCPUs (AMD EPYC).", "phono3py and FourPhonon, phonon Boltzmann transport with three-phonon scattering and randomly sampled four-phonon processes, after a fit of force constants to given forces (16 atoms, 507 three-phonon q-points): 4.5 min on 16 vCPUs (AMD EPYC).", "Together these used 16 vCPU-hours."]}}